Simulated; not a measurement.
{"formula": "BaSb2F12", "space_group": "P-1", "property": "doping limits", "method": {"name": "r²SCAN+rVV10 supercells of the charged native defects, at one k-point, corrected for their size, and set against HSE06's band edges", "program": "VASP 6.6.1, with our DFT code for the band edges and the permittivity, and pydefect 0.10.1 for the correction", "known_error": "Where two crystals' limits differed by 0.75 eV or more, the one with the lower value had reached the higher measured carrier density in 26 of 26 p-type pairs, mostly against three oxides, and 36 of 47 n-type ones, and in wide gaps the limits can be too hopeful by 0.7 eV or more."}, "notes": ["A limit is the Fermi level at which the first of these native defects costs nothing, and says nothing of whether a dopant dissolves or is shallow. The growth may be as rich in F as the element is at 0 K, and isn't limited by the hot gas.", "The remaining notes are on the crystal's structure and ground state.", "The gap of a halide in r²SCAN+rVV10 is typically 25 to 35% too narrow, by our tests."], "caution": "Some of these results are doubtful; see the notes after them.", "values": {"host_band_gap_eV": 7.38, "p_type_limit_above_valence_band_eV": null, "n_type_limit_below_conduction_band_eV": 1.36, "growth_for_these_limits": "the best for each doping", "are_only_lower_bounds": true}, "structure": {"cell": {"a": 4.916, "b": 4.924, "c": 8.864, "alpha": 101.96, "beta": 91.98, "gamma": 96.94}, "sites": [["Ba", "1a", 0, 0, 0], ["Sb", "2i", 0.4023, 0.3105, 0.7181], ["F", "2i", 0.1253, 0.4637, 0.8501], ["F", "2i", 0.1724, 0.9657, 0.7027], ["F", "2i", 0.2405, 0.4017, 0.547], ["F", "2i", 0.3116, 0.8524, 0.3812], ["F", "2i", 0.3781, 0.336, 0.2176], ["F", "2i", 0.4593, 0.7797, 0.092]], "relaxed_in": "r²SCAN+rVV10", "starting_structure": "a calculated one from the Materials Project"}, "ground_state": {"method": "r²SCAN+rVV10", "program": "our DFT code", "energy_above_hull_meV_per_atom": 0, "magnetic_order": "none"}, "notes_on_the_results": {"notes": ["The limits are from vacancies of Ba, Sb and F; the vacancy of a whole SbF₆ ion; interstitial Ba, Sb and F; the antisites F on Ba, F on Sb, Ba on F, Sb on F and Sb on Ba. Of the sites of F, only three were calculated. Net charges are in brackets, with any spin. With its electrons paired, each is taken at its usual charges, or, if it has none, at growing charges of both signs, up to one that is too great for it, and beyond 4 only as far as its ions' full charges lead. Unpaired electrons are tried where one of those states has a level for them. A listed state needn't be the defect's stable one anywhere in the gap, and at a high charge may include carriers that the host traps beside it. No molecular ion was calculated as an interstitial. The supercell has 60 atoms, and its images lie 9.8 Å apart. There, at one mean-value k-point, away from Γ, VASP relaxed 106 defect structures with PBEsol, and then, with r²SCAN+rVV10, each defect's best at each charge that it held. A relaxation stops, often at its first step in the second functional, once it is predicted to gain under 4 meV more in the first or 8 meV in the second, and that gain is counted. One that runs out of steps may have up to 50 meV left. The size correction (after Kumagai and Oba) uses a static permittivity of 5.1 to 6.2 by axis.", "Aligned by the mean electrostatic potential, HSE06's valence-band top lies 1.13 eV below r²SCAN+rVV10's, and its conduction-band bottom 0.51 eV above r²SCAN+rVV10's, whose gap is 5.75 eV with the supercell's settings. These values leave out spin–orbit coupling, which hardly changes the ground state's gap. The chemical potentials are bounded by the crystal's competing phases, calculated in our DFT code with r²SCAN+rVV10 at 0 K. Any lower form of its own formula is ignored.", "p-type limit: not settled, since the whole cell rearranged around Sb on Ba (3+), which might pin first. The structures that did settle put it at 0.35 eV or more, counted from the valence-band top into the gap. With the Fermi level at that value, the SbF₆ vacancy (+), interstitial F (+) and the F vacancy (+) cost nothing. This is with chemical potentials, counted from the elements at 0 K, of −13.77 eV for Ba, −14.00 eV for Sb and −0.19 eV for F.", "In that growth, with the Fermi level at the valence-band top, the formation energies, in the order in which the donors would pin it, are −0.35 eV for the SbF₆ vacancy (+), −0.35 eV for interstitial F (+), −0.35 eV for the F vacancy (+), 0.70 eV for F on Sb (2+), 2.79 eV for interstitial Sb (4+, spin 1/2), 3.85 eV for Sb on F (4+), 2.95 eV for interstitial Sb (3+), 2.49 eV for Ba on F (2+, spin 1/2), 1.34 eV for F on Sb (+, spin 1/2), 6.09 eV for Sb on F (3+, spin 1/2), 6.72 eV for interstitial Sb (2+, spin 1/2), 3.77 eV for Sb on Ba (+), 8.72 eV for Sb on F (2+), 5.90 eV for Ba on F (+), 7.97 eV for F on Ba (+) and 12.05 eV for Sb on F (+, spin 1/2). For interstitial Ba (2+), interstitial Sb (5+), F on Sb (4+), Ba on F (3+), a lower form of Sb on F (2+), a lower form of Sb on F (4+) and Sb on F (6+) there is only a rough estimate from PBEsol, by which each would pin the Fermi level later. Around the SbF₆ vacancy (+), its 2 nearest Ba (at first 3.59 to 4.33 Å away) move about 0.15 Å outwards, counted from where the ion's middle was.", "n-type limit: 1.36 eV, counted from the conduction-band bottom into the gap. With the Fermi level there, the Ba vacancy (2−) costs nothing. This is in the growth that favours n-type doping most, with chemical potentials, counted from the elements at 0 K, of −7.88 eV for Ba, −1.99 eV for Sb and −2.68 eV for F, in equilibrium with solid BaSbF₇ (structure by analogy) and solid SbF₃ from the Materials Project. The limit depends on how stable solid BaSbF₇ really is, for which only a predicted structure was used.", "In that growth, with the Fermi level at the conduction-band bottom, the formation energies, in the order in which the acceptors would pin it, are −2.73 eV for the Ba vacancy (2−), −1.29 eV for the F vacancy (−), −0.33 eV for interstitial F (−), 0.46 eV for F on Ba (3−), 0.53 eV for F on Ba (2−, spin 1/2), 9.74 eV for F on Sb (3−, spin 1/2), 5.12 eV for F on Ba (−), 11.96 eV for F on Sb (2−, spin 1) and 14.18 eV for F on Sb (−, spin 3/2). For the Sb vacancy (5−), a lower form of F on Ba (3−), F on Sb (4−), F on Sb (6−), Ba on F (−), Ba on F (3−), Sb on F (2−) and Sb on F (4−) there is only a rough estimate from PBEsol, by which each would pin the Fermi level later. Around the Ba vacancy (2−), its 12 nearest F (at first 2.76 to 2.95 Å away) move about 0.05 Å outwards.", "HSE06 often falls short in a gap this wide. DD-RSH-CAM, a hybrid whose exact exchange follows the crystal's screening in r²SCAN, puts the band edges 11.7 eV apart, by our DFT code and without spin–orbit coupling. With its edges in place of HSE06's, the same defects would give an n-type limit of 2.58 eV. That can't be trusted across so large a difference, but the limits from HSE06 are probably too hopeful.", "The SbF₆ vacancy (2+), F on Ba (3+) and F on Ba (2+) are left out, since each doesn't hold that charge here, and takes electrons from the valence band or from distant atoms. Whether a defect holds a charge was tested only in PBEsol or r²SCAN, so a state that is left out might be held with the Fermi level between r²SCAN's band edge and HSE06's. One of the runs for F on Sb (2−, spin 1) gave no usable energy, so a cheaper form may have been missed. A hole or an electron in a wide orbital that is made of a band's own states is taken to move with that band's edge from r²SCAN to HSE06. The formation energies above include that change, which is 4.52 eV for F on Ba (+).", "The remaining notes are on the crystal's structure and ground state.", "The crystal's relaxation began in space group P1 with 15 atoms in the primitive cell, and ended within 0.03 Å of the higher symmetry of space group P-1."]}, "run_times": {"this_property": ["Our DFT code, r²SCAN single point (15 atoms, 48 k-points): 14 s on 4 vCPUs (AMD EPYC).", "Our DFT code, r²SCAN single point (15 atoms, 192 k-points): 14 s on 16 vCPUs (AMD EPYC).", "Our DFT code, r²SCAN single point with band energies, 2 runs (15 atoms): 9 s (96 k-points, bands at 4 k-points) and 17 s (48 k-points, bands at 184 k-points) on 16 vCPUs (AMD EPYC).", "Our DFT code, r²SCAN single point with band energies (15 atoms, 48 k-points, bands at 37 k-points): 22 s on 4 vCPUs (AMD EPYC).", "Our DFT code, HSE06 single point with band energies (15 atoms, 24 k-points, bands at 3 k-points): 69 s on 16 vCPUs (AMD EPYC).", "Our DFT code, r²SCAN DFPT Γ-point phonons, permittivity and Born charges with their ground state (15 atoms, 48 k-points, further k-points of its own for the field's response): 32 s on 16 vCPUs (AMD EPYC).", "pydefect, finite-size charge corrections, 132 runs: 1 to 4 s each on 4 vCPUs, summing to 5.5 min.", "Our DFT code, r²SCAN DFPT permittivity and Born charges with their ground state (15 atoms, 48 k-points, further k-points of its own for the field's response): 10 s on 16 vCPUs (AMD EPYC).", "Our DFT code, RPA@r²SCAN dielectric matrix at one q-point with its ground state (15 atoms, 4 k-points, 867 empty bands, 150 eV screening cutoff): 18 s on 16 vCPUs (AMD EPYC).", "Our DFT code, DD-RSH-CAM single point (15 atoms, 24 k-points): 57 s on 16 vCPUs (AMD EPYC).", "Our DFT code, DD-RSH-CAM's screened stand-in single point with band energies (15 atoms, 24 k-points, bands at 3 k-points): 84 s on 16 vCPUs (AMD EPYC).", "Its runs, timed or not, include those on the perfect crystal, and any on an element, but not those behind its hull of competing phases."]}}